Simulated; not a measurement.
{"formula": "Cu2MnSnSe4", "space_group": "I-42m", "property": "pair of antisites", "of": {"defect": "Cu and Mn on each other's sites", "charge": 0}, "method": {"name": "r²SCAN supercell, relaxed in a fixed cell", "program": "dft", "known_error": "It wasn't checked against measurement; in our tests larger cells changed it by up to 0.52 eV, and may change it by more where the two atoms aren't neighbours or leave their sites."}, "notes": ["Two nearby atoms of unlike elements, from among Cu, Mn and Sn, were exchanged in an antiferromagnetic supercell of 64 atoms that repeats every 11.5 Å, and all atoms were relaxed in the fixed cell.", "Only the neutral defect was calculated, though in a crystal with a gap a charged one may cost less.", "The values leave out spin–orbit coupling.", "The remaining notes are on the crystal's structure and ground state.", "r²SCAN can choose the wrong magnetic order, or give one to a crystal that really has none."], "caution": "The crystal's structure or ground state is in some doubt; see the notes after the results.", "values": {"energy_to_exchange_two_nearby_atoms_eV": 0.16}, "structure": {"cell": {"a": 5.764, "c": 11.408}, "sites": [["Cu", "4d", 0, 0.5, 0.25], ["Mn", "2a", 0, 0, 0], ["Sn", "2b", 0, 0, 0.5], ["Se", "8i", 0.2468, 0.2468, 0.1362]], "relaxed_in": "r²SCAN", "starting_structure": "a calculated one from the Materials Project"}, "ground_state": {"method": "r²SCAN", "program": "dft", "energy_above_hull_meV_per_atom": 12, "magnetic_order": "antiferromagnetic"}, "notes_on_the_results": {"notes": ["The cheapest pair is Cu–Mn (4.05 Å), whose exchange takes 0.16 eV.", "The mean distance to the atoms that were nearest to each site goes from 2.42 to 2.53 Å with Mn on Cu's site (4 Se) and from 2.54 to 2.43 Å with Cu on Mn's site (4 Se).", "The exchanged atoms' moments: Mn +4.2 μB, against −4.3 on its own site. Each is counted in a sphere whose size follows the atom's shortest bond, so part of a change can come from that. It has a net moment of 9.99 μB. The crystal's gap in r²SCAN is 0.16 eV, and the swap leaves no level deep in it, and no free electrons or holes.", "A learned potential (PET-OMat) gave DFT its first guesses, and found no other low minimum by pushing the atoms around this pair, leaving aside any in which it goes back. Also relaxed: Mn–Sn (4.08 Å), 0.66 eV higher; Cu–Sn (4.05 Å), 1.60 eV higher.", "The remaining notes are on the crystal's structure and ground state.", "The ground state's band edges weren't searched for again with spin–orbit coupling, so its gap with that may be too wide.", "Calculated moments can open a gap as narrow as this crystal's in one that is really a metal, as r²SCAN's do in TaSe₂, though a real gap may also be wider."]}, "run_times": {"this_property": ["The learned potential PET-OMat, relaxations of a supercell with an antisite pair (64 atoms, 3 defect positions): 35 s on 16 vCPUs (AMD EPYC).", "r²SCAN relaxation in a fixed cell, 5 runs (64 atoms, 6 k-points, spin-polarised): from 61 s (6 steps) to 2.6 min (4 steps) on 16 vCPUs, summing to 9.4 min.", "r²SCAN single point, 11 runs (spin-polarised): from 35 s to 2.5 min (both of those: 64 atoms, 6 k-points) on 16 vCPUs, summing to 17 min.", "r²SCAN single point (16 atoms, 24 k-points, spin-polarised): 80 s on 4 vCPUs (Intel Xeon).", "Together these used 7.3 vCPU-hours.", "Its runs, timed or not, include those on the perfect crystal."]}}